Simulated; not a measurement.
{"step": "Ru(tmm)* → Ru(CH2C(CH)CH2)* + H*", "covered_by": "tmm*, 2 in the cell, or 1.9 a nm²", "abbreviations": {"tmm": "trimethylenemethane, C4H6"}, "face": "RuAl(100)", "about": "Part of a network of reactions for the thermal atomic layer deposition of RuAl on itself. The slab was cut from the crystal at rev-vdW-DF2's lattice (a = 2.993 Å), and is 8.8 Å thick, with its lowest 57% of atoms held and Al outermost. In rev-vdW-DF2 it had the lowest surface energy of 8 endings of 5 low-index faces that aren't polar, each in its smallest cell, at chemical potentials midway between those of the film's equilibria with its two neighbouring solids. In rev-vdW-DF2's tests of this slab with Cl, CO and an adatom, a finer k-mesh than the energies' moved an energy of adsorption by up to 0.02 eV (0.9%), a wider cell (where the site was the same) by 0.02 eV (0.9%), and more held layers by 0.02 eV (1.2%), where the percentages are of those energies' mean size.", "method": "Plane-wave PAW DFT in our DFT code. rev-vdW-DF2 made the structures and vibrations, from starts that learned potentials proposed, and r²SCAN+rVV10, optB88-vdW and RPBE are single points on those structures. optB88-vdW is close kin to rev-vdW-DF2, so their agreement shows little. RPBE has no dispersion, so it binds large fragments too weakly, to the slab and to each other. A star marks what is adsorbed. Energies are electronic, with no zero-point energy unless they say so. PET-MAD ran with D3 dispersion. The slab is Al48Ru36, with its lowest 48 atoms held, in a cell of 1.07 nm² by 27.5 Å, with a dipole correction. Its k-mesh is 2×2 shifted for structures and 3×3 for energies, which are extrapolated from a Gaussian smearing of 0.2 eV. Each energy had a search for lower electronic states. rev-vdW-DF2's also tested for a magnet, and the other methods have spin only where it found one. In a bond or a structure the slab's atoms are marked (s) and the layer's (l), and z is from the slab's highest atom under the layer alone. Atoms count as bonded within 1.22 times the sum of their covalent radii plus 0.1 Å, and hollows of different stacking aren't told apart. Wavenumbers are with the slab held still, so by the reduced mass the stretch of a bond to one of its atoms is too low, by up to about half where that atom is much the lighter. The layer is held still too, so the stretch of a heavy atom's bond to one of its light atoms can be several times too low. The layer's copies are spectators, and whatever the equation names is added to them. Every structure has that same count, which stay whole on the slab but are arranged anew, and its energy is taken against the layer alone, as its own search arranged it, which needn't be the lowest way. What is added can squeeze the spectators into the rest of a small cell, which can cost more than on a wide face at this coverage. Only a metal atom that is added, bare or in a complex, may bond to spectators, and not if one of its ligands is their like. Any other bond to one counts as another species, and so as another step. Whether such a layer would form, or last at a process's temperature, isn't tested here. Each reactant and product is at its lowest found, in a cell of its own with the whole layer.", "the_layer_alone_in_rev-vdW-DF2": {"copies_by_their_bonds": {"C to 1 Al (×3)": 2}}, "search": "The learned potential PET-MAD began 18 scans and 40 guesses with the bonds half made, tried tops in 64 further arrangements of the spectators, and refined the lowest. DFT tried 3 of its lowest paths, and a lower one may exist. Moves between sites, of the spectators too, are taken to be faster than the step.", "known_errors": ["Against 15 barriers of small molecules on Ru, Rh, Ir and NiAl, derived from measurements (three are those of functionals that match molecular beams, one of them RPBE), the mean absolute error was 0.41 eV (46% of the mean size) in rev-vdW-DF2, 0.50 (55%) in r²SCAN+rVV10, 0.35 (39%) in optB88-vdW and 0.16 (18%) in RPBE. On average rev-vdW-DF2 put the 7 from the gas 0.56 eV (77%) too low, the 5 splittings on the surface 0.29 eV (31%) too low and the 3 recombinations 0.28 eV (22%) too high. In rev-vdW-DF2, 29 differences between them of over 0.2 eV (0.87 on average) were 58% off, and 86% had the right sign. So rev-vdW-DF2 missed our pass mark (0.2 eV and 25%, with differences under 50% off and 85% right in sign). RPBE met it. Trends between faces are barely tested. No measured case had a halogen, a precursor or a large ligand, or was on Mo or a silicide.", "In all 26 whole reactions that were checked against tabulated enthalpies (of metal halides, carbonyls and RuO₄), all four methods put the way from the gaseous precursor to the film too far uphill, by a mean 1.6 to 1.9 eV a molecule (47% to 57% of the mean size). Their spread doesn't show this error, and how it's shared among the steps is unknown.", "That check is of clean faces. Among spectators only two values were checked, water's binding among O on Ru and CO's barrier to burning among O on Rh (with 0.44 of a layer, against the measured 0.5), and the mean absolute error was 0.18 eV (20% of the mean size) in rev-vdW-DF2, 0.33 (37%) in r²SCAN+rVV10, 0.18 (21%) in optB88-vdW and 0.27 (30%) in RPBE. These are too few for a pass.", "A lower arrangement may exist. A fragment that is no step's reactant has seldom had such a start.", "Of 161 random states and tops on covered faces, a search twice as long from another seed found one lower by over 0.1 eV for 29 (18%), by 1.12 eV at most, and only a higher one for 25. It found one for 1 of the 2 that had none.", "In 14 random cases with no spin in the narrower cells, VASP's r²SCAN+rVV10 gave the saddles' heights over their two ends within 0.008 eV of this program's on average (1.0% of their mean size), and 0.04 eV at worst."], "outcome": "The top is a saddle that was converged on DFT's forces, with a negative curvature along its mode. DFT relaxations from its two sides gave the structures before and after it. Those could stop at 0.05 eV/Å, so either may be a shelf and no true minimum.", "top_above_the_reactants_eV": {"covered": {"rev-vdW-DF2": 1.73, "r²SCAN+rVV10": 1.82, "optB88-vdW": 1.78, "RPBE": 1.86, "range": "0.13 eV, 7% of their mean size (0.09 eV without RPBE)"}, "clean": {"rev-vdW-DF2": 1.69, "r²SCAN+rVV10": 1.81, "optB88-vdW": 1.74, "RPBE": 1.77}}, "rise_of_the_top_from_the_clean_face_eV": {"rev-vdW-DF2": -0.04, "r²SCAN+rVV10": -0.07, "optB88-vdW": -0.07, "RPBE": 0.29, "range": "0.36 eV, 306% of their mean size (0.03 eV without RPBE)", "signs": "differ, but only by RPBE's"}, "rates": {"about": "By transition-state theory, at kT/h over the highest in free energy of the top and the two sides, with no tunnelling, diffusion or count of equivalent paths. Where two fragments meet, a constant is per site, and is to be multiplied by both coverages. The adsorbate's atoms vibrate harmonically on a rigid slab, with imaginary modes and those under 50 cm⁻¹ raised to that, which understates the entropy of what is loosely bound. They leave out the layer's own vibrations and the entropy of its arrangements. The products apart have no energy here, so no rise to them is counted.", "°C": [200, 300, 400], "forward": {"rev-vdW-DF2_zero_point_change_to_the_top_eV": -0.18, "rev-vdW-DF2_prefactor_over_the_top_at_300_°C_per_s": "2.5e+12", "log10_rate_constant_per_s": {"rev-vdW-DF2": [-4.2, -1.2, 0.8], "r²SCAN+rVV10": [-5.2, -2.1, 0.1], "optB88-vdW": [-4.8, -1.7, 0.4], "RPBE": [-5.6, -2.4, -0.1], "range": [1.4, 1.2, 0.9], "range_without_RPBE": [1.0, 0.9, 0.7]}}}, "in_rev-vdW-DF2": {"apart": {"Ru(tmm)*": "Ru to 4 Al and 1 Ru", "H*": "H to 1 Al"}, "along_the_path": {"before": {"eV_against_the_top_on_the_structures_mesh": -1.68, "parting_C9–H10_Å": 1.09, "bonded": "Ru to 4 Al and 1 Ru"}, "top": {"eV_against_the_top_on_the_structures_mesh": 0.0, "parting_C9–H10_Å": 1.4, "bonded": "Ru to 4 Al and 1 Ru; C to 1 Al (×2)"}, "after": {"eV_against_the_top_on_the_structures_mesh": -1.13, "parting_C9–H10_Å": 2.97, "bonded": "Ru to 4 Al and 1 Ru; C to 1 Al (×2); H to 1 Al"}}, "at_the_top": {"bonds_to_the_slab_Å": {"Ru1–Al(s)": [2.44, 2.45, 2.62, 2.75], "Ru1–Ru(s)": [2.89], "C6–Al(s)": [2.33], "C9–Al(s)": [2.06]}, "own_bonds_Å": {"Ru1–C2": 2.29, "Ru1–C5": 2.04, "C2–C5": 1.43, "Ru1–C6": 2.36, "C5–C6": 1.45, "Ru1–C9": 2.27, "C5–C9": 1.49, "Ru1–H10": 1.76, "C9–H10": 1.4}, "bader_charge_e": -2.22, "bader_charges_e": {"Ru1": -0.95, "C2": -0.15, "C5": -0.08, "C6": -0.41, "C9": -0.67}, "work_function_eV": {"the_layer_alone": 3.76, "with_it": 4.14}, "wavenumbers_cm-1": "690i 94 116 123 141 163 207 280 314 413 447 531 679 686 717 775 814 869 917 964 1006 1046 1109 1275 1303 1399 1440 1624 2955 2956 3032 3056 3119", "to_the_nearest_spectators_Å": ["H8–H(l) 2.26", "H11–H(l) 2.33"], "structure_Å": "Ru1 0.00 0.00 1.27; C2 0.05 0.05 3.56; H3 -0.94 0.12 4.01; H4 0.75 -0.64 4.03; C5 0.57 1.18 2.84; C6 1.89 1.03 2.25; H7 2.34 1.98 1.92; H8 2.59 0.38 2.78; C9 -0.39 2.07 2.12; H10 -1.31 1.08 1.73; H11 -1.21 2.45 2.76; Ru(s) 0.18 0.41 -1.59; Al(s) -1.96 0.01 -0.19; Al(s) 0.76 -1.80 -0.20; Al(s) -0.16 2.48 0.11; Al(s) 2.15 0.71 -0.05; H(l) 4.38 -0.98 2.55; H(l) -3.46 2.74 2.25"}}, "notes": ["Ru(CH2C(CH)CH2)* is bonded to a spectator, which the reactant and the top weren't allowed to be. So the two sides aren't alike, and no energy or rate is taken from the products."], "run_times": ["a search for a fragment's layers with the learned potential PET-MAD (144 atoms): 2,945 s on 16 vCPUs (AMD EPYC).", "anneals by molecular dynamics, and relaxations with a learned potential, and not DFT (104 atoms): 141 s on one shared H100.", "relaxations with a learned potential, and not DFT (104 atoms): 1 s on one shared H100.", "rev-vdW-DF2 relaxation of a slab in our DFT code, 5 runs (104 atoms): 65 to 111 s each on 16 vCPUs (AMD EPYC, Intel Xeon).", "rev-vdW-DF2 single point on a slab in our DFT code, with a search for lower electronic states, 3 runs (104 to 115 atoms): 30 to 456 s each on 16 vCPUs (AMD EPYC).", "a search for a fragment's poses with the learned potential PET-MAD (95 atoms): 488 s on 16 vCPUs (AMD EPYC).", "a search for a step's saddles with the learned potential PET-MAD, 2 runs (95 to 115 atoms): 1,140 to 1,819 s each on 16 vCPUs (AMD EPYC, Intel Xeon).", "a search for a fragment's poses among spectators with the learned potential PET-MAD (115 atoms): 264 s on 16 vCPUs (Intel Xeon).", "rev-vdW-DF2 search for a saddle and its ends in our DFT code, with the learned potential PET-MAD choosing the steps (115 atoms): 864 s on 16 vCPUs (AMD EPYC).", "r²SCAN+rVV10 single point on a slab in our DFT code, with a search for lower electronic states, 2 runs (104 to 115 atoms): 123 to 132 s each on 16 vCPUs (AMD EPYC).", "optB88-vdW single point on a slab in our DFT code, with a search for lower electronic states, 2 runs (104 to 115 atoms): 47 to 57 s each on 16 vCPUs (AMD EPYC).", "RPBE single point on a slab in our DFT code, with a search for lower electronic states, 2 runs (104 to 115 atoms): 49 to 53 s each on 16 vCPUs (AMD EPYC).", "rev-vdW-DF2 force constants of an adsorbate by finite differences in our DFT code, 2 runs (115 atoms): 900 to 1,612 s each on 16 vCPUs (Intel Xeon)."]}